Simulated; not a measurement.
{"formula": "Sr5Ca2Mg", "space_group": "Pbam", "property": "Bader charges", "method": {"name": "r²SCAN, with Bader's analysis of the density", "program": "our DFT code", "known_error": "In our tests on over 100 crystals, our DFT code's and VASP's mean charges of an element differed by 0.01 e in the median, and by about 0.3 e at most, in perchlorates, where our DFT code's match a calculation with all the electrons."}, "notes": ["Sites are numbered by element in the order of the structure's list, and are given only where an element's atoms differ by 0.05 e or more.", "A Bader charge is not an oxidation state: in a salt it's usually smaller, and in an alloy it also counts how the atoms share the space.", "Our own script averages the atoms' charges, and gives any maximum of the density on a bond between two like atoms of a non-metal or metalloid to those atoms.", "Electrons between the atoms, as in an electride, count as an atom's unless the density has a maximum there."], "structure": {"cell": {"a": 7.95, "b": 15.697, "c": 6.197}, "sites": [["Sr", "2a", 0, 0, 0], ["Sr", "4g", 0.081, 0.2686, 0], ["Sr", "4h", 0.1778, 0.6031, 0.5], ["Ca", "4h", 0.1736, 0.8639, 0.5], ["Mg", "2c", 0, 0.5, 0]], "relaxed_in": "r²SCAN", "starting_structure": "a calculated one from the Alexandria database"}, "values": {"mean_charges_e": {"Sr": 0.82, "Ca": -1.02, "Mg": -2.08}, "charges_of_unlike_sites_e": {"Sr1": 0.94, "Sr2": 0.66, "Sr3": 0.93}, "mean_basin_volumes_Å3": {"Sr": 35.2, "Ca": 68.1, "Mg": 74.6}}, "ground_state": {"method": "r²SCAN", "program": "our DFT code", "energy_above_hull_meV_per_atom": 68, "magnetic_order": "none"}, "run_times": {"this_property": ["Our DFT code, r²SCAN single point with Bader charges (16 atoms, 126 k-points): 21 s on 16 vCPUs (AMD EPYC)."]}}